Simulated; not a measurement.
{"material": "amorphous As₂₃Se₄₂Te₃₅", "family": "selector and phase-change alloys", "design": {"base": "Se", "second": "As", "second_percent": 23, "third": "Te", "third_percent": 35, "fourth": null, "fourth_percent": 0}, "nominal_atomic_percent": {"As": 23.0, "Se": 42.0, "Te": 35.0}, "method": "A learned potential (a NEP) cooled 6 melts of about 100 atoms (starting temperature 1200 K) at 0.7 K/ps, under 0.3 GPa, and another, PET-MAD, annealed them. r²SCAN+rVV10 then relaxed each glass's atoms and volume at 0 K. The melts were cooled under a load, which was chosen to bring six trial glasses near their measured densities. So fast a quench leaves more disorder than a real glass has, and the composition may really crystallise or unmix. VASP then calculated the cells in r²SCAN+rVV10 at one k-point, without spin. A cell counts as relaxed if no force is over 0.15 eV/Å. A learned potential proposes how the ions follow a strain or a field, and directions in which it slides are pinned. That can leave one cell's modulus a fifth too high. The moduli are Voigt's averages, an upper bound. Neighbours are counted within 0.4 Å of the sum of their covalent radii but not across four-membered rings, and their means are over the atoms. The mean bond length averages each kind of bond's median. The formation energy is from the elements' crystals and molecules, whose runs had their own cutoff and k-meshes, with no correction. The electrons' responses are plain r²SCAN's. The spectrum is of independent electrons on a finer mesh, with the empty bands raised by HSE06's shift. Tauc's line is fitted where α is 100,000 to 400,000 per cm. The index is at 1550 nm, from that spectrum alone. The index leaves out the defects' absorption, below the Tauc gap or under 0.25 eV in r²SCAN. A nearly gapless cell's index can be a fifth from the others'.", "check_against_measurements": {"summary": "Against measurements on chalcogenide films and glasses, this method's mean error, and its root-mean-square error in a change, were: density 3% low and 4% (32 cases, and 1 with no value); Young's modulus 14% low and 20% (32 cases); index 7% high and 11% (18 cases); dielectric constant κ 4% high and 24% (8 cases, and 2 with no value); Tauc gap 22% low and 29% (27 cases). Over amorphous materials of all sorts, they were 1% high and 2% for 50 bond lengths, and 1% high and 13% for 53 coordination numbers. Between like materials the Tauc gap did no better than predicting no change. There were too few cases to judge dielectric constant κ. No formation energy or thermal conductivity was compared.", "properties": {"density": {"bar": "met", "least_change_taken_as_resolved": "10%"}, "Young's modulus": {"bar": "missed, with an error in a change of 20%, against a bar of 13% and 44% for predicting no change", "least_change_taken_as_resolved": "22%"}, "refractive index": {"bar": "missed, with an error in a change of 11%, against a bar of 3.5% and 22% for predicting no change", "least_change_taken_as_resolved": "13%"}, "mean bond length": {"bar": "missed, with an error in a change of 2.7% among films, against a bar of 2% and 22% for predicting no change", "least_change_taken_as_resolved": "4%"}, "mean coordination number": {"bar": "missed, with an error in a change of 13% (15% among films), against a bar of 10% and 69% for predicting no change", "least_change_taken_as_resolved": "17%"}}, "failed": {"Tauc gap, between like materials": "an error in a change of 29%, against a bar of 9% and 24% for predicting no change"}}, "remarks": ["Tauc's line is fitted to the cells' mean r²SCAN spectrum of independent electrons, raised by that much, where α is 100,000 to 400,000 cm⁻¹."], "density_g_per_cm3": {"mean": 4.966, "standard_error": 0.026, "cells": 6}, "youngs_modulus_gpa": {"mean": 16.487, "standard_error": 0.38, "cells": 6}, "refractive_index": {"mean": 3.671, "standard_error": 0.11, "cells": 4}, "tauc_gap_ev": {"mean": 0.874, "standard_error": 0.069, "cells": 4}, "mean_coordination": {"mean": 2.3, "standard_error": 0.016, "cells": 6}, "mean_bond_length_angstrom": {"mean": 2.555, "standard_error": 0.003, "cells": 6}, "formation_energy_ev_per_atom": {"mean": 0.039, "standard_error": 0.004, "cells": 6}, "reuss_lower_bound_on_youngs_modulus_gpa": 14.774, "neighbours": {"As": {"As": {"number": 0.029, "median_distance_angstrom": 2.505}, "Se": {"number": 2.399, "median_distance_angstrom": 2.428}, "Te": {"number": 0.594, "median_distance_angstrom": 2.683}}, "Se": {"As": {"number": 1.313, "median_distance_angstrom": 2.428}, "Se": {"number": 0.095, "median_distance_angstrom": 2.369}, "Te": {"number": 0.563, "median_distance_angstrom": 2.585}}, "Te": {"As": {"number": 0.39, "median_distance_angstrom": 2.683}, "Se": {"number": 0.676, "median_distance_angstrom": 2.585}, "Te": {"number": 1.152, "median_distance_angstrom": 2.798}}}, "spectrum": {"note": "Near and below the gap it includes the defect states that so fast a quench leaves.", "photon_energy_ev": [0.4, 0.9, 1.4, 1.9, 2.4, 2.9, 3.4, 3.9], "epsilon_2": [0.0, 1.905, 4.518, 8.628, 11.698, 13.064, 12.253, 10.971]}, "notes_on_the_results": {"remarks": ["Cell 1 gave no response to a field. Its ε∞ was very uneven or far too large, as a level in the gap can make it, and is left out.", "Cell 2 gave no response to a field. Its ε∞ was very uneven or far too large, as a level in the gap can make it, and is left out.", "Cell 3 gave no response to a field. Its gap in r²SCAN is under 0.25 eV, which is too narrow for a finite field.", "Cell 4 gave no response to a field. Its gap in r²SCAN is under 0.25 eV, which is too narrow for a finite field.", "HSE06's highest filled and lowest empty levels at Γ, which may be a defect's, lie 1.00, 1.24, 0.35, 0.46 eV apart in the cells. It puts the six levels on each side of the gap 0.38 eV further apart, on average, than r²SCAN does.", "The cells' own indices are 3.596, 3.399, 3.753, 3.917, and those cells' mean density is 4.954 g/cm³."]}, "run_times": ["melt and quench on a learned NEP in LAMMPS, and an anneal on PET-MAD-S 1.6, 6 runs (97 to 103 atoms): 659 to 716 s each on 4 vCPUs (Intel Xeon).", "r²SCAN+rVV10 relaxation in VASP, 6 runs (97 to 103 atoms): 674 to 3,077 s each on 16 vCPUs (AMD EPYC).", "r²SCAN response to a field in VASP, 2 runs (97 to 103 atoms): 2,668 to 5,653 s each on 16 vCPUs (AMD EPYC).", "r²SCAN+rVV10 force constants in VASP, 2 runs (97 to 103 atoms): 630 to 1,060 s each on 16 vCPUs (AMD EPYC).", "r²SCAN+rVV10 elastic constants in VASP, 6 runs (97 to 103 atoms): 956 to 2,371 s each on 16 vCPUs (AMD EPYC).", "HSE06 levels in VASP, 4 runs (97 to 103 atoms): 215 to 267 s each on 16 vCPUs (AMD EPYC, Intel Xeon).", "r²SCAN optical spectrum in VASP, 4 runs (97 to 103 atoms): 507 to 1,083 s each on 16 vCPUs (AMD EPYC, Intel Xeon).", "r²SCAN response to a field in VASP, with no result, 2 runs: 78 to 176 s each on 16 vCPUs (AMD EPYC, Intel Xeon)."]}